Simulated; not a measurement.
{"material": "amorphous Hf₂Si₂O₅N₂", "defect": "Ru in place of Hf", "method": "These results are calculated by density functional theory, in the hybrid HSE06 unless a key names another functional. The film is modelled by 6 periodic cells, with no surface, which were chosen from 12 for a low energy, a wide gap and few dangling bonds. First the learned potential PET-MAD-S 1.6 quenched them from the melt at about 70 K/ps, with springs to keep hot anions from pairing. r²SCAN then aged each by keeping whichever of over 100 local disturbances lowered it, and r²SCAN+rVV10 relaxed it to zero stress. Plain r²SCAN then relaxed its atoms once more. Each site is a random Hf atom of a cell. The film only relaxes about the defect, and isn't melted or annealed with it, so an impurity that was there during growth may be bonded otherwise. Our plane-wave PAW DFT code relaxed each charge at fixed volume and spin, first in r²SCAN (500 eV) from distorted starts and from the neighbouring charges' structures, and then in HSE06 (450 eV) from the best of those, and at some sites also from the bond that two holes make in the cell with nothing added, at Γ. Spin–orbit coupling and zero-point motion are left out. Charged cells have Kumagai and Oba's correction, and vertical levels that of Gake et al., both in our own code, with the film's dielectric constants from perturbation theory in r²SCAN, at Γ in one to three of its cells. A carrier that is trapped away from the defect gets a point charge of its own, even in a neutral cell. Where such a neutral has one pair and no spin, the defect's point charge is shifted by the dipole of the ions' moves. With a distant carrier the correction is rough, and can be off by more than the error stated below.", "known_error": "In our tests, mostly on vacancies, H and main-group guests in oxides and nitrides, a site's thermodynamic level in HSE06 moved by 0.05 eV in VASP at the same structures (root mean square), by 0.2 in a cell four times as large, and by 0.2 with 60% more starts, which moved a mean of six sites by 0.1. Most hardly moved, and a few by 1 eV or more. Those starts moved HSE06's vertical levels by 0.4 eV, and formation energies in both HSE06 and r²SCAN by 0.2, apart from two sites in Si₃N₄. Where we compared them, HSE06's gaps of such cells lay from about 1.5 eV under measured ones (SiO₂ and AlN) to about 1 over (Nb₂O₅), so whether a level near an edge is in a real film's gap isn't settled.", "check_against_measurements": "We found no measured level of an identified defect in an amorphous nitride. In HSE06, eleven vertical levels in amorphous oxides were 0.9 eV from measured absorption, photoemission and detrapping energies (root mean square), which misses our bar of 0.6, though an absorption also has the attraction that these leave out. The error in a change was 1.2 eV, against 2.1 for predicting none. HSE06's thermodynamic levels in two silicate glasses failed against redox potentials in melts: under 80% of pairs were in order, and changes were worse than predicting none. A melt compensates each charge and these cells don't, and the errors follow the defect's charge, by about 1 eV for each unit.", "definitions": "A level is the Fermi level at which two relaxed charges are equal in energy, whatever barrier lies between them. A vertical level keeps the atoms of its first charge, and has no attraction between electron and hole. Each method's edges are its own highest filled and lowest empty levels of the same cell with nothing added. They can be tail states, and they and the film's own traps can lie on the miscoordinated atoms that a fast quench leaves. U is the level at which a charge gains an electron less that at which it loses one. It is given only at sites where every carrier is on or beside the defect, and the spin on the Ru changes in both steps with no bond between anions made or broken, so its mean needn't be the difference of the mean levels. A carrier counts as spread if under about half of it lies in a sphere of 15 atoms' volume. So small a cell can't hold a shallow, hydrogen-like state. A state with no unpaired electron is spin-restricted. Each method has its own state of each charge, which is the lowest that it found before any correction, except that one with a spread carrier has to be 0.7 eV lower to count, and one with a carrier trapped elsewhere 0.5 eV. Charges that weren't tried can be lower, as the film itself can trap further carriers. A bond is any contact within 0.45 Å of the covalent radii's sum that no third atom bridges at over 80°. But two cations, or two anions, that have two N or O neighbours in common count as bonded only if they share a filled orbital near the gap. Formation energies have the Fermi level at the method's own valence edge, and exchange atoms with hcp Ru and hcp Hf. They leave out what the glass itself gained, where undoing the defect shows a gain. If the Ru held all the change, its formal valence would be the charge plus 4. An atom's spin or share is that in its Voronoi cell. Where a state lists contacts between the film's cations, two that have an N or O neighbour in common appear only if they share a filled orbital near the gap. A real bond can be missing from that list.", "charges_tried": ["+2", "+1", "0", "−1", "−2"], "site": "6 of 6", "place_angstrom": [10.62, 0.95, 1.78], "bonds_of_the_Hf_that_was_there_in_r2scan": "O at 1.96, O at 2.07, O at 2.07, N at 2.08, O at 2.17, N at 2.24 Å", "the_host_cells_atoms_by_number_of_bonds_in_r2scan": {"Hf": {"5": 5, "6": 11, "7": 4}, "N": {"3": 12, "4": 8}, "O": {"2": 18, "3": 31, "4": 1}, "Si": {"4": 18, "5": 2}}, "structure_before_relaxing_made_from_the_r2scan_host": {"lattice_angstrom": [[11.024, -0.077, -0.093], [-0.079, 11.324, 0.432], [-0.09, 0.417, 10.899]], "positions_angstrom": {"Hf1": [6.09, 1.53, 8.98], "Hf2": [8.43, 10.49, 3.09], "Hf3": [1.58, 3.59, 2.9], "Hf4": [5.06, 10.51, 1.46], "Hf5": [4.3, 9.34, 9.01], "Hf6": [9.83, 2.17, 5.11], "Hf7": [8.04, 10.81, 10.85], "Hf8": [10.64, 4.67, 10.72], "Hf9": [9.04, 4.27, 2.69], "Hf10": [8.97, 3.08, 8.25], "Hf11": [4.2, 6.08, 1.06], "Hf12": [1.22, 7.35, 8.74], "Hf13": [5.39, 2.86, 1.69], "Hf14": [4.66, 0.62, 5.71], "Hf15": [7.58, 7.58, 1.77], "Hf16": [5.88, 6.02, 4.32], "Hf17": [6.83, 9.03, 6.54], "Hf18": [0.62, 0.16, 7.28], "Hf19": [3.32, 4.26, 9.53], "N20": [4.47, 4.18, 0.36], "N21": [9.35, 8.42, 0.52], "N22": [6.38, 4.64, 5.89], "N23": [2.34, 3.89, 4.8], "N24": [6.11, 8.58, 8.34], "N25": [2.77, 8.55, 7.94], "N26": [10.35, 4.59, 8.78], "N27": [3.22, 1.87, 6.71], "N28": [10.28, 10.21, 2.36], "N29": [0.1, 7.03, 10.56], "N30": [4.55, 11.36, 8.29], "N31": [3.53, 11.46, 4.35], "N32": [8.59, 0.63, 0.89], "N33": [2.95, 11.33, 1.57], "N34": [6.99, 7.4, 5.27], "N35": [7.08, 9.57, 1.71], "N36": [0.62, 6.29, 7.1], "N37": [1.99, 0.59, 9.16], "N38": [8.11, 6.02, 3.23], "N39": [8.09, 1.12, 8.86], "O40": [8.86, 3.36, 10.31], "O41": [8.59, 8.53, 3.56], "O42": [5.82, 3.94, 3.45], "O43": [9.76, 11.42, 6.86], "O44": [5.31, 10.02, 5.45], "O45": [4.89, 7.45, 10.23], "O46": [0.99, 9.53, 0.45], "O47": [0.25, 1.16, 10.98], "O48": [2.34, 5.95, 9.48], "O49": [0.98, 5.07, 1.56], "O50": [7.14, -0.26, 6.49], "O51": [7.63, 3.17, 1.69], "O52": [4.08, 6.22, 5.09], "O53": [8.42, 1.95, 6.56], "O54": [4.57, 9.25, 2.95], "O55": [1.57, 3.82, 7.44], "O56": [10.68, 3.61, 3.78], "O57": [8.69, 10.21, 8.87], "O58": [9.91, 6.76, 5.06], "O59": [10.83, 1.75, 8.39], "O60": [9.41, 0.84, 3.57], "O61": [9.27, 7.57, 8.9], "O62": [6.63, 5.94, 8.47], "O63": [1.45, 6.4, 4.51], "O64": [0.75, 8.58, 5.9], "O65": [3.11, 8.83, 5.13], "O66": [4.48, 4.62, 7.97], "O67": [5.93, 1.95, 5.16], "O68": [1.47, 3.31, 10.19], "O69": [11.08, 9.4, 8.26], "O70": [7.42, 7.37, 10.6], "O71": [0.76, 1.85, 5.85], "O72": [6.83, 3.38, 8.17], "O73": [10.47, 2.99, 1.45], "O74": [3.44, 2.48, 2.37], "O75": [6.36, 2.54, 10.73], "O76": [8.83, 8.86, 6.69], "O77": [1.34, 1.47, 2.88], "O78": [6.04, 11.15, 10.55], "O79": [9.16, 5.91, 11.56], "O80": [8.17, 3.26, 4.29], "O81": [3.55, 10.05, 10.79], "O82": [10.08, 3.82, 6.45], "O83": [5.72, 6.71, 2.21], "O84": [4.07, 2.23, 9.29], "O85": [0.35, 7.68, 2.18], "O86": [5.6, 0.86, 1.91], "O87": [3.16, 5.25, 2.84], "O88": [2.58, 7.16, 0.89], "O89": [2.0, 10.73, 6.64], "Si90": [8.4, 0.37, 7.3], "Si91": [9.38, 7.33, 10.55], "Si92": [3.4, 1.16, 8.24], "Si93": [4.08, 9.84, 4.34], "Si94": [0.16, 4.71, 7.44], "Si95": [0.42, 7.02, 5.6], "Si96": [2.19, 9.13, 6.43], "Si97": [6.04, 4.7, 7.55], "Si98": [2.03, 2.91, 6.14], "Si99": [2.28, 10.51, 0.27], "Si100": [2.82, 5.51, 4.44], "Si101": [0.88, 1.87, 9.71], "Si102": [1.08, 6.67, 1.13], "Si103": [9.5, 8.98, 8.13], "Si104": [6.31, 7.25, 9.37], "Si105": [10.78, 8.97, 1.37], "Si106": [2.92, 0.9, 2.57], "Si107": [7.98, 2.14, 0.44], "Si108": [8.48, 7.16, 4.46], "Si109": [6.6, 3.36, 4.82], "Ru110": [10.62, 0.95, 1.78]}}, "gap_in_hse06_ev": 4.27, "gap_in_r2scan_ev": 3.34, "levels": [{"charges": "+2/+1", "above_valence_edge_in_hse06_ev": 0.81, "below_conduction_edge_in_hse06_ev": 3.46, "above_valence_edge_in_r2scan_ev": -0.13, "notes_on_hse06": ["Here a carrier lies mainly on the film's atoms beyond the defect's first neighbours at charge +2, in a trap that the film has anyway or that the defect made."]}, {"charges": "+1/0", "above_valence_edge_in_hse06_ev": 0.8, "below_conduction_edge_in_hse06_ev": 3.48, "above_valence_edge_in_r2scan_ev": 0.44}, {"charges": "0/−1", "above_valence_edge_in_hse06_ev": 1.95, "below_conduction_edge_in_hse06_ev": 2.32, "above_valence_edge_in_r2scan_ev": 1.51}, {"charges": "−1/−2", "above_valence_edge_in_hse06_ev": 3.2, "below_conduction_edge_in_hse06_ev": 1.07, "above_valence_edge_in_r2scan_ev": 2.63}, {"charges": "+2/0", "above_valence_edge_in_hse06_ev": 0.81, "below_conduction_edge_in_hse06_ev": 3.47, "above_valence_edge_in_r2scan_ev": 0.16, "notes_on_hse06": ["Here a carrier lies mainly on the film's atoms beyond the defect's first neighbours at charge +2, in a trap that the film has anyway or that the defect made."]}], "vertical_levels": [{"from_charge": "+1", "to_charge": "0", "above_valence_edge_in_hse06_ev": 1.61, "below_conduction_edge_in_hse06_ev": 2.67}, {"from_charge": "0", "to_charge": "+1", "above_valence_edge_in_hse06_ev": 0.01, "below_conduction_edge_in_hse06_ev": 4.26}, {"from_charge": "0", "to_charge": "−1", "above_valence_edge_in_hse06_ev": 2.69, "below_conduction_edge_in_hse06_ev": 1.59}, {"from_charge": "−1", "to_charge": "0", "above_valence_edge_in_hse06_ev": 1.21, "below_conduction_edge_in_hse06_ev": 3.06}, {"from_charge": "−1", "to_charge": "−2", "above_valence_edge_in_hse06_ev": 3.95, "below_conduction_edge_in_hse06_ev": 0.32}, {"from_charge": "−2", "to_charge": "−1", "above_valence_edge_in_hse06_ev": 2.36, "below_conduction_edge_in_hse06_ev": 1.91}], "u_by_charge_in_hse06_ev": {"0": 1.16, "−1": 1.25}, "states_in_hse06": [{"charge": "+2", "unpaired_electrons": 2, "carriers": "some trapped elsewhere in the film", "lowest_of_the_charges_tried_at_fermi_levels": "below 0.81 eV", "formation_energy_in_r2scan_ev": 6.66, "correction_included_in_hse06_ev": 0.38, "bonds_of_the_added_Ru": "O at 1.93, N at 1.98, N at 1.99, O at 2.07, O at 2.11, O at 2.13 Å", "new_bonds_between_anions": ["N22–N34 at 1.53 Å"], "atoms_with_most_spin": [{"atom": "Ru110", "spin": 1.51}, {"atom": "N28", "spin": 0.14, "from_the_added_atom_angstrom": 2.0, "bonds": "Si at 1.71, Ru at 1.99, Hf at 2.00 Å"}], "trapped_pairs": [{"what": "two holes, in a new bond", "mainly_on": [{"atom": "N22", "from_the_added_atom_angstrom": 7.1, "bonds": "N at 1.53, Si at 1.81, Si at 1.82, Hf at 2.35 Å"}, {"atom": "N34", "from_the_added_atom_angstrom": 7.3, "bonds": "N at 1.53, Si at 1.78, Hf at 2.18, Hf at 2.71 Å"}]}], "other_minima": [{"uncorrected_energy_over_this_in_hse06_ev": 0.47, "unpaired_electrons": 4}, {"uncorrected_energy_over_this_in_hse06_ev": 0.46, "unpaired_electrons": 2}], "unpaired_electrons_tried_in_either_method": [0, 2, 4], "starts": {"HSE06": 5, "r²SCAN": 18}, "largest_force_ev_per_angstrom": 0.02, "relaxed_positions_of_atoms_that_moved_over_0.15_angstrom": {"Hf3": [1.34, 3.37, 2.82], "Hf11": [4.17, 6.12, 0.88], "Hf14": [4.63, 0.8, 5.7], "Hf15": [7.52, 7.55, 1.62], "Hf16": [5.35, 6.0, 4.03], "N22": [6.52, 5.11, 5.87], "N23": [2.24, 3.8, 4.67], "N34": [6.89, 6.54, 5.47], "N38": [8.22, 6.2, 3.06], "O41": [7.91, 8.65, 4.32], "O45": [4.83, 7.53, 10.12], "O47": [0.09, 1.11, 11.02], "O52": [3.89, 6.02, 5.34], "O54": [4.69, 9.32, 3.02], "O67": [5.86, 2.35, 5.46], "O72": [6.89, 3.45, 8.04], "O76": [8.79, 8.71, 6.8], "O77": [1.22, 1.3, 2.78], "O80": [8.14, 3.42, 4.31], "O87": [3.46, 5.55, 2.97], "Si91": [9.53, 7.29, 10.6], "Si108": [8.32, 7.02, 4.54], "Si109": [6.64, 3.62, 4.85], "Ru110": [10.4, 0.81, 1.76]}}, {"charge": "+1", "unpaired_electrons": 3, "carriers": "on or beside the defect", "formation_energy_in_r2scan_ev": 6.53, "correction_included_in_hse06_ev": 0.05, "bonds_of_the_added_Ru": "O at 1.87, N at 1.88, N at 2.02, O at 2.02, O at 2.05, O at 2.05 Å", "atoms_with_most_spin": [{"atom": "Ru110", "spin": 1.93}, {"atom": "N28", "spin": 0.38, "from_the_added_atom_angstrom": 1.9, "bonds": "Si at 1.74, Ru at 1.88, Hf at 2.10 Å"}, {"atom": "O47", "spin": 0.17, "from_the_added_atom_angstrom": 1.9, "bonds": "Si at 1.60, Ru at 1.87 Å"}, {"atom": "O60", "spin": 0.1, "from_the_added_atom_angstrom": 2.0, "bonds": "Ru at 2.02, Hf at 2.14, Hf at 2.15 Å"}], "other_minima": [{"uncorrected_energy_over_this_in_hse06_ev": 0.33, "unpaired_electrons": 1}, {"uncorrected_energy_over_this_in_hse06_ev": 1.74, "unpaired_electrons": 3, "carriers": "some trapped elsewhere in the film"}], "unpaired_electrons_tried_in_either_method": [1, 3], "starts": {"HSE06": 3, "r²SCAN": 17}, "largest_force_ev_per_angstrom": 0.032, "relaxed_positions_of_atoms_that_moved_over_0.15_angstrom": {"O77": [1.23, 1.4, 2.76], "Ru110": [10.49, 0.88, 1.72]}}, {"charge": "0", "unpaired_electrons": 2, "carriers": "on or beside the defect", "lowest_of_the_charges_tried_at_fermi_levels": "above 0.81 eV and below 1.95 eV", "formation_energy_in_r2scan_ev": 6.97, "bonds_of_the_added_Ru": "O at 1.90, N at 1.95, N at 2.02, O at 2.06, O at 2.08, O at 2.08 Å", "atoms_with_most_spin": [{"atom": "Ru110", "spin": 1.5}, {"atom": "N28", "spin": 0.15, "from_the_added_atom_angstrom": 1.9, "bonds": "Si at 1.69, Ru at 1.95, Hf at 2.00 Å"}, {"atom": "O47", "spin": 0.1, "from_the_added_atom_angstrom": 1.9, "bonds": "Si at 1.59, Ru at 1.90 Å"}], "unpaired_electrons_tried_in_either_method": [0, 2, 4], "starts": {"HSE06": 1, "r²SCAN": 9}, "largest_force_ev_per_angstrom": 0.033, "relaxed_positions_of_atoms_that_moved_over_0.15_angstrom": {"Hf14": [4.52, 0.65, 5.7], "O77": [1.23, 1.41, 2.77], "Ru110": [10.46, 0.9, 1.73]}}, {"charge": "−1", "unpaired_electrons": 1, "carriers": "on or beside the defect", "lowest_of_the_charges_tried_at_fermi_levels": "above 1.95 eV and below 3.20 eV", "formation_energy_in_r2scan_ev": 8.48, "correction_included_in_hse06_ev": 0.25, "bonds_of_the_added_Ru": "O at 1.95, N at 1.99, N at 2.07, O at 2.11, O at 2.12, O at 2.13 Å", "atoms_with_most_spin": [{"atom": "Ru110", "spin": 0.82}], "other_minima": [{"uncorrected_energy_over_this_in_hse06_ev": 1.02, "unpaired_electrons": 3}], "unpaired_electrons_tried_in_either_method": [1, 3, 5], "starts": {"HSE06": 3, "r²SCAN": 16}, "largest_force_ev_per_angstrom": 0.021, "relaxed_positions_of_atoms_that_moved_over_0.15_angstrom": {"Hf3": [1.46, 3.5, 2.84], "Hf14": [4.52, 0.65, 5.71], "Ru110": [10.45, 0.91, 1.78]}}, {"charge": "−2", "unpaired_electrons": 0, "carriers": "on or beside the defect", "lowest_of_the_charges_tried_at_fermi_levels": "above 3.20 eV", "formation_energy_in_r2scan_ev": 11.11, "correction_included_in_hse06_ev": 0.81, "bonds_of_the_added_Ru": "N at 2.05, O at 2.09, N at 2.12, O at 2.14, O at 2.17, O at 2.22 Å", "other_minima": [{"uncorrected_energy_over_this_in_hse06_ev": 1.01, "unpaired_electrons": 2, "carriers": "some trapped elsewhere in the film"}], "unpaired_electrons_tried_in_either_method": [0, 2, 4], "starts": {"HSE06": 2, "r²SCAN": 16}, "largest_force_ev_per_angstrom": 0.03, "relaxed_positions_of_atoms_that_moved_over_0.15_angstrom": {"Hf2": [8.6, 10.57, 2.99], "Hf3": [1.46, 3.51, 2.83], "N28": [10.42, 10.2, 2.41], "N32": [8.68, 0.52, 0.8], "O47": [0.58, 1.02, 11.07], "O73": [10.62, 3.06, 1.49], "O81": [3.46, 10.17, 10.77], "Si99": [2.1, 10.66, 0.34]}}]}